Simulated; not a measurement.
{"formula": "Sc2GeTe4", "space_group": "C2/m", "property": "pair of antisites", "of": {"defect": "Ge and Sc on each other's sites", "charge": 0}, "method": {"name": "r²SCAN+rVV10 supercell, relaxed in a fixed cell", "program": "dft", "known_error": "It wasn't checked against measurement; in our tests larger cells changed it by up to 0.52 eV, and may change it by more where the two atoms aren't neighbours or leave their sites."}, "notes": ["Two nearby atoms of unlike elements, from among Ge, Sc and Te, were exchanged in a supercell of 63 atoms that repeats every 12.4 Å, and all atoms were relaxed in the fixed cell.", "Only the neutral defect was calculated, though in a crystal with a gap a charged one may cost less.", "An element's sites are numbered in the order in which the structure lists them.", "The values leave out spin–orbit coupling.", "The remaining notes are on the crystal's structure and ground state.", "With spin–orbit coupling a gap in r²SCAN+rVV10 is usually too narrow, so it needn't be nearer the real one than the gap without."], "caution": "The crystal's structure or ground state is in some doubt; see the notes after the results.", "structure": {"cell": {"a": 15.418, "b": 4.139, "c": 7.21, "beta": 116.27}, "sites": [["Sc", "4i", 0.2596, 0, 0.2782], ["Ge", "2a", 0, 0, 0], ["Te", "4i", 0.1211, 0, 0.4554], ["Te", "4i", 0.3653, 0, 0.0242]], "relaxed_in": "r²SCAN+rVV10", "starting_structure": "a calculated one from the Alexandria database"}, "values": {"energy_to_exchange_two_nearby_atoms_eV": -0.07}, "ground_state": {"method": "r²SCAN+rVV10", "program": "dft", "energy_above_hull_meV_per_atom": 52, "magnetic_order": "none"}, "notes_on_the_results": {"notes": ["The cheapest pair that stays exchanged is Ge–Sc (3.60 Å), whose exchange takes −0.07 eV. Since that is below zero, the crystal is lower with some atoms exchanged than in this order.", "The mean distance to the atoms that were nearest to each site goes from 2.99 to 2.94 Å with Sc on Ge's site (6 Te) and from 2.94 to 2.99 Å with Ge on Sc's site (6 Te, which end at 2.77 to 3.21 Å).", "The crystal's gap in r²SCAN+rVV10 is 0.46 eV, and the swap leaves no level deep in it, and no free electrons or holes.", "A learned potential (PET-OMat) gave DFT its first guesses, and found no other low minimum by pushing the atoms around this pair, leaving aside any in which it goes back. Also relaxed: Ge–Te1 (5.10 Å), 4.22 eV higher; Ge–Te1 (5.04 Å), 4.23 eV higher; Ge–Te1 (5.79 Å), 4.27 eV higher; Sc–Te2 (4.88 Å), 4.53 eV higher. Sc–Te2 (3.00 Å), Sc–Te1 (2.87 Å), Ge–Te1 (2.97 Å), Sc–Te2 (2.94 Å) and Sc–Te1 (2.93 Å) don't count, since on relaxing one of the two atoms goes back to its own site. Further pairs were relaxed only with that potential, which puts Ge–Te2 (2.99 Å), Sc–Te1 (5.54 Å) and Sc–Te1 (5.34 Å) higher, though it can misrank them, but can't rule out Sc–Te2 (5.08 Å) and Sc–Te1 (5.07 Å).", "The remaining notes are on the crystal's structure and ground state.", "In r²SCAN+rVV10, a gap as narrow as this crystal's is often half the real one, or less."]}, "run_times": {"this_property": ["The learned potential PET-OMat, relaxations of a supercell with an antisite pair, 2 runs (63 atoms): 38 s (7 defect positions) and 64 s (8 defect positions) on 16 vCPUs (AMD EPYC).", "r²SCAN+rVV10 relaxation in a fixed cell, 12 runs (63 atoms, 6 k-points): from 32 s (5 steps) to 5.8 min (20 steps) on 16 vCPUs, summing to 30 min.", "r²SCAN+rVV10 single point, 24 runs (63 atoms): from 46 s (6 k-points, spin-polarised) to 3.3 min (3×3×3 k-mesh) on 16 vCPUs (Intel Xeon), summing to 38 min.", "r²SCAN+rVV10 single point, 2 runs (7 atoms): 10 s (54 k-points) and 25 s (243 k-points) on 4 vCPUs (Intel Xeon).", "Together these used 19 vCPU-hours.", "Its runs, timed or not, include those on the perfect crystal."]}}